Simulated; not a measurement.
{"film": "amorphous Ga–Zn oxide (Ga:Zn = 5:1)", "defect": "one added H", "method": "Plane-wave PAW DFT in VASP 6.6.1, with the potentials In_d, Ga_d_GW, Zn, O and H, at 450 eV, in a periodic amorphous cell of about 72 metal atoms, made self-consistent at the one k-point (¼, ¼, ¼). Each run begins with a rough one in PBEsol, which in a charged cell gives a BRMIX warning, as it starts from neutral atoms. Every run is a single point at a structure that r²SCAN relaxed in our DFT code, in a cell that a learned potential had quenched. A defect's structure is a minimum from a search about one site. It needn't be the lowest there, nor its charge the stable one. The cell has one defect for about 100 O, and a uniform background cancels any charge. Its O are matched to the perfect film's by the least movement, which also names any vacant site, and a distance from the defect is from the nearest of that site and its H. r²SCAN and LAK are meta-GGAs, and HSE06 is a screened hybrid. A shift is a core electron's binding energy, as XPS sees it, less its element's mean in the perfect cell. An initial-state shift has no hole, and is that of the depth of r²SCAN's 1s level, for the metals too. A shift with the hole comes from the cost in total energy of taking an electron from one atom's O 1s, In 3d, Ga 2p or Zn 2p shell and out of the cell, while the valence electrons relax, without spin, and the atoms and the other core electrons are held. That cost less the 1s level's depth is set against its mean over eight O, or two atoms of that metal, drawn at random from the perfect cell, and the difference is added to the initial-state shift. A defect's cell is aligned with the perfect one on the levels of the half of the atoms that lie furthest from the defect. The atoms described are any hydroxyl's O, the nearest metal to any H on metal and, where electrons are trapped, the nearby metal or pair of metals whose spheres gain most s electrons in r²SCAN. Beside an H, those must also match the metals that hold the electrons in our DFT code. If that leaves no O or no metal, the most changed one is added, which is that within 4 Å whose 1s level the defect moves most, up or down. In, Ga and Zn count as bonded to O within 2.65, 2.35 and 2.5 Å, and to H within 2.45, 2.2 and 2.25, and H to O within 1.3.", "film's_making": "The film is modelled by 8 cubic, periodic and stoichiometric cells of 174 atoms, with no surface and no hydrogen of their own. A learned potential cooled each from a melt, at 10 K/ps from 1,900 to 700 K, at no pressure. r²SCAN relaxed the cells to zero pressure, though a cube keeps a shear stress of about 1 GPa, and aged them: it put a vacancy (neutral, and +2) or a proton at each O, or a hydride beside each metal atom, relaxed, undid that and relaxed again, and kept any form that was over 0.04 eV lower with no O–O or metal–metal bond. A wider search can still find lower ones. A sputtered or ALD film isn't made so, and its structure may differ.", "known_errors": "An initial-state shift can have the wrong sign beside a defect: in our first 450 or so defects, r²SCAN's hole added 0.4 to 1.0 eV at a hydroxyl, and took 0.3 to 1.0 eV from a metal with trapped electrons, 0.2 ± 0.1 from a hydride's metal and 0.1 ± 0.2 from an O beside a vacancy. Beside a charged defect that was alone, with no free carriers, the shifts would be roughly 0.2 eV higher for each positive charge and lower for each negative one, which can be 100% of them, and that isn't added. The few drawn atoms leave the zero of the shifts with a hole unsure by about 0.04 eV, or 8% of a shift of 0.5 eV. In five defects' cells, a cutoff of 600 eV or four k-points moved r²SCAN's shifts by at most 0.01 eV, or 2% of their mean size. Between gases, such shifts were within about 5% of those of PySCF with all electrons, though each metal had only two or three gases. No larger cell was tried, and no second code has repeated a film.", "lab_check": "Against hydroxyls' measured O 1s shifts in eight crystalline hydroxides and oxyhydroxides, r²SCAN's were 14% (0.16 eV) off on average, mostly too small, which passes our bar of 25%. LAK's and HSE06's were 12% off. In amorphous InGaZnO₄, ZnGa₂O₄ and ZnAl₂O₄, seven separations of O 1s from a metal's line, less the same in that metal's own oxide, were 92% (0.23 eV) off in r²SCAN, which misses that bar, though the sources themselves scatter by 0.1 to 0.3 eV. The shifts of metal–metal bonds in GaSe and InSe had the right sign and were 33% too small, but are too few for a test. No shift at a vacancy or a hydride was checked.", "series": "XPS shifts: added H atoms in amorphous Ga–Zn oxide (Ga:Zn = 5:1)", "cell": {"name": "cell 8, site 146", "atoms_with_no_defect": "Ga60 Zn12 O102", "side_Å": 12.8, "film's_density_g/cm³": 5.2}, "charge": "−1", "hydrogen_is": "H on metal", "atoms_within_4_Å_of_the_defect_or_described_below,_by_their_numbers_in_this_cell,_xyz_in_Å": "H 174: 0.00 0.00 0.00; Ga 47: -1.03 0.06 1.15; Zn 67: 0.83 0.74 -1.73; O 130: 2.01 -0.81 -0.78; O 81: -0.54 -0.67 -2.30; Ga 41: -1.68 -1.52 -1.12; O 121: -0.90 1.78 1.67; O 136: -0.53 -2.56 -0.06; O 76: -2.60 -0.50 0.16; O 139: 1.80 0.30 2.02; O 146: -0.03 2.49 -1.31; Ga 39: 1.22 -2.44 -0.74; O 144: -0.94 -1.23 2.48; Ga 11: 2.89 0.11 0.51; Zn 68: 0.91 2.02 2.30; O 96: 2.92 1.71 -0.40; Ga 19: -1.21 -2.91 1.68; Ga 24: 0.69 3.74 -0.25; O 109: -2.77 2.59 -0.49; Ga 35: -2.23 2.94 1.23; O 112: 2.40 1.12 -2.94", "about_this_form": ["This form came from a search for H on metal, which usually isn't the lowest at this charge: in r²SCAN a hydroxyl beside a metal–metal bond is often lower."], "atoms": [{"line": "O 1s of atom 76", "is": "the most changed O within 4 Å", "neighbours_(and_how_many_O_each_metal_has)": "Ga at 1.88 Å (4 O), Ga at 1.94 Å (3 O), Ga at 1.94 Å (5 O), Zn at 2.47 Å (5 O)", "from_the_defect_Å": 2.66, "in_the_perfect_film": "Ga at 1.87 Å (4 O), Ga at 1.88 Å (5 O), Ga at 2.19 Å (6 O)", "moved_from_there_Å": 0.19, "initial-state_shift_in_r²SCAN_eV": 0.33, "of_which_the_change_from_the_perfect_film_eV": 0.4, "shift_with_the_hole_eV": {"r²SCAN": 0.21, "LAK": 0.22, "HSE06": 0.22}}, {"line": "Ga 2p of atom 47", "is": "the nearest metal to an H on metal", "neighbours": "O at 1.80, 1.86 and 1.94 Å; H at 1.55 Å; nearest metal Ga at 2.84 Å", "from_the_defect_Å": 1.55, "in_the_perfect_film": "O at 1.87, 1.89, 2.07, 2.12, 2.13 and 2.19 Å; nearest metal Ga at 2.87 Å", "moved_from_there_Å": 1.63, "initial-state_shift_in_r²SCAN_eV": -0.17, "of_which_the_change_from_the_perfect_film_eV": -0.47, "shift_with_the_hole_eV": {"r²SCAN": -0.35, "LAK": -0.32, "HSE06": -0.36}}], "other_atoms_within_4_Å": {"columns": "the atom (and its neighbours), its distance from the defect in Å, its initial-state shift in r²SCAN, and the change in that from the perfect film, in eV", "rows": ["Zn 67 (4 O and 1 H, was 4 O) 2.06 -0.14 0.16", "O 130 (Ga2Zn) 2.30 -0.55 -0.04", "O 81 (Ga2Zn) 2.46 -0.36 0.04", "Ga 41 (4 O) 2.53 -0.14 0.14", "O 121 (Ga2Zn) 2.61 -0.50 0.05", "O 136 (Ga3) 2.61 -0.06 0.11", "O 139 (Ga2Zn) 2.72 0.23 0.27", "O 146 (Ga2Zn) 2.81 -0.45 -0.04", "Ga 39 (4 O) 2.82 -0.34 0.10", "O 144 (Ga3) 2.92 0.07 0.25", "Ga 11 (4 O) 2.94 -0.21 0.11", "Zn 68 (4 O) 3.19 -0.27 0.19", "O 96 (Ga3) 3.41 -0.25 0.07", "Ga 19 (5 O) 3.57 -0.11 0.12", "Ga 24 (4 O) 3.81 -0.29 0.05", "O 109 (Ga2Zn) 3.82 -0.12 -0.01", "Ga 35 (4 O) 3.89 -0.39 -0.28", "O 112 (Ga2Zn) 3.95 -0.39 0.02"]}, "initial-state_shifts_in_r²SCAN_of_the_cell's_102_O": {"mean_change_from_the_perfect_film_of_the_11_within_4_Å_eV": 0.1, "greatest_eV": {"here": 0.96, "at_the_same_sites_in_the_perfect_film": 0.9}, "number_over_+0.8_eV": {"here": 1, "at_the_same_sites_in_the_perfect_film": 2}}, "rough_addition_to_the_shifts_beside_the_defect_if_it_were_alone,_with_no_background_or_free_carriers,_as_a_point_charge_in_the_film's_calculated_static_permittivity_eV": -0.24, "mean_seconds_for_one_hole_on_16_vCPUs,_with_the_last_two_starting_from_r²SCAN's_orbitals": {"the start in PBEsol": 292, "r²SCAN": 336, "LAK": 345, "HSE06": 2944}, "run_times": ["r²SCAN ground state, with core levels and field gradients, in VASP, 2 runs (174 to 175 atoms): 746 to 838 s each on 16 vCPUs (AMD EPYC, Intel Xeon).", "single points with a core hole in r²SCAN, then LAK, then HSE06, in VASP, 2 runs (175 atoms): 3,912 to 3,925 s each on 16 vCPUs (AMD EPYC, Intel Xeon).", "LAK ground state, with core levels and field gradients, in VASP (175 atoms): 499 s on 16 vCPUs (Intel Xeon).", "HSE06 ground state, with core levels and field gradients, in VASP (175 atoms): 3,655 s on 16 vCPUs (AMD EPYC)."]}